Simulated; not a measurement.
{"series": "N2H4* → 2 NH2* on Mo(110)", "what_changes": "the layer that covers the face", "about": "These values are gathered from the members' own records, and the series may have further members that aren't given here. A pair of members is compared in the methods that have both. The methods disagree on it if two put it in opposite orders, each by more than any stated margin, and it's otherwise too close to tell if one is within that margin. Signs are counted likewise. A percentage is null where the mean size is within the margin. Agreement between methods doesn't show that they're right.", "quantities": [{"quantity": "the top above the free molecule, in eV", "methods_and_checks": ["Plane-wave PAW DFT. rev-vdW-DF2 made the structures and vibrations, from starts that learned potentials proposed, and r²SCAN+rVV10, optB88-vdW and RPBE are single points on those structures. optB88-vdW is close kin to rev-vdW-DF2, so their agreement shows little. RPBE has no dispersion, so it binds large fragments too weakly, to the slab and to each other. A star marks what is adsorbed. Energies are electronic, with no zero-point energy unless they say so. PET-MAD ran with D3 dispersion. A covered cell keeps its whole layer, and no barrier to getting through that is counted. Against 15 barriers of small molecules on Ru, Rh, Ir and NiAl, derived from measurements (three are those of functionals that match molecular beams, one of them RPBE), the mean absolute error was 0.41 eV (46% of the mean size) in rev-vdW-DF2, 0.50 (55%) in r²SCAN+rVV10, 0.35 (39%) in optB88-vdW and 0.16 (18%) in RPBE. On average rev-vdW-DF2 put the 7 from the gas 0.56 eV (77%) too low, the 5 splittings on the surface 0.29 eV (31%) too low and the 3 recombinations 0.28 eV (22%) too high. In rev-vdW-DF2, 29 differences between them of over 0.2 eV (0.87 on average) were 58% off, and 86% had the right sign. So rev-vdW-DF2 missed our pass mark (0.2 eV and 25%, with differences under 50% off and 85% right in sign). RPBE met it. Trends between faces are barely tested. No measured case had a halogen, a precursor or a large ligand, or was on Mo or a silicide. That check is of clean faces. Among spectators only two values were checked, water's binding among O on Ru and CO's barrier to burning among O on Rh (with 0.44 of a layer, against the measured 0.5), and the mean absolute error was 0.18 eV (20% of the mean size) in rev-vdW-DF2, 0.33 (37%) in r²SCAN+rVV10, 0.18 (21%) in optB88-vdW and 0.27 (30%) in RPBE. These are too few for a pass."], "members": [{"member": "none", "rev-vdW-DF2": -1.45, "r²SCAN+rVV10": -1.49, "optB88-vdW": -1.47, "RPBE": -0.64}, {"member": "C6H6*, 2 in the cell, or 1.1 a nm² (C6H6 is benzene, C6H6)", "note": "Its own record lists doubts.", "rev-vdW-DF2": -1.11, "r²SCAN+rVV10": -1.1, "optB88-vdW": -1.13, "RPBE": -0.27}, {"member": "PhEt*, 2 in the cell, or 1.1 a nm² (PhEt is ethylbenzene, C8H10)", "note": "Its own record lists doubts.", "rev-vdW-DF2": -1.25, "r²SCAN+rVV10": -1.26, "optB88-vdW": -1.27, "RPBE": -0.39}, {"member": "PhMe*, 2 in the cell, or 1.1 a nm² (PhMe is toluene, C7H8)", "note": "Its own record lists doubts.", "rev-vdW-DF2": -1.25, "r²SCAN+rVV10": -1.27, "optB88-vdW": -1.28, "RPBE": -0.4}, {"member": "(CH3)3CN*, 3 in the cell, or 1.7 a nm²", "note": "Its own record lists doubts.", "rev-vdW-DF2": -1.41, "r²SCAN+rVV10": -1.44, "optB88-vdW": -1.44, "RPBE": -0.57}, {"member": "(Cp)*, 3 in the cell, or 1.7 a nm² (Cp is cyclopentadienyl, C5H5)", "note": "Its own record lists doubts.", "rev-vdW-DF2": -1.2, "r²SCAN+rVV10": -1.21, "optB88-vdW": -1.22, "RPBE": -0.27}, {"member": "C6H6*, 3 in the cell, or 1.7 a nm² (C6H6 is benzene, C6H6)", "note": "Its own record lists doubts.", "rev-vdW-DF2": -1.17, "r²SCAN+rVV10": -1.17, "optB88-vdW": -1.2, "RPBE": -0.19}, {"member": "PhEt*, 3 in the cell, or 1.7 a nm² (PhEt is ethylbenzene, C8H10)", "note": "Its own record lists doubts.", "rev-vdW-DF2": -0.99, "r²SCAN+rVV10": -0.99, "optB88-vdW": -1.03, "RPBE": -0.02}, {"member": "CH2CHCHCH2*, 2 in the cell, or 1.8 a nm²", "note": "Its own record lists doubts. ", "rev-vdW-DF2": -1.13, "r²SCAN+rVV10": -1.15, "optB88-vdW": -1.2, "RPBE": -0.25}, {"member": "(Cp)*, 4 in the cell, or 2.3 a nm² (Cp is cyclopentadienyl, C5H5)", "note": "Its own record lists doubts.", "rev-vdW-DF2": -1.06, "r²SCAN+rVV10": -1.06, "optB88-vdW": -1.1, "RPBE": 0.07}, {"member": "(EtCp)*, 4 in the cell, or 2.3 a nm² (EtCp is ethylcyclopentadienyl, C7H9)", "note": "Its own record lists doubts.", "rev-vdW-DF2": -0.69, "r²SCAN+rVV10": -0.78, "optB88-vdW": -0.71, "RPBE": 0.73}, {"member": "acac*, 4 in the cell, or 2.3 a nm² (acac is acetylacetonate, C5H7O2)", "note": "Its own record lists doubts. ", "rev-vdW-DF2": -1.33, "r²SCAN+rVV10": -1.33, "optB88-vdW": -1.43, "RPBE": -0.16}, {"member": "CH2CHCH2*, 3 in the cell, or 2.7 a nm²", "note": "Its own record lists doubts.", "rev-vdW-DF2": -0.96, "r²SCAN+rVV10": -0.96, "optB88-vdW": -1.04, "RPBE": -0.03}, {"member": "N(CH3)2*, 3 in the cell, or 2.7 a nm²", "note": "Its own record lists doubts.", "rev-vdW-DF2": -1.19, "r²SCAN+rVV10": -1.2, "optB88-vdW": -1.23, "RPBE": -0.28}, {"member": "(CH3)3CN*, 5 in the cell, or 2.9 a nm²", "note": "Its own record lists doubts.", "rev-vdW-DF2": -0.81, "r²SCAN+rVV10": -0.85, "optB88-vdW": -0.86, "RPBE": 0.43}, {"member": "Br*, 4 in the cell, or 3.6 a nm²", "note": "Its own record lists doubts.", "rev-vdW-DF2": -1.42, "r²SCAN+rVV10": -1.48, "optB88-vdW": -1.48, "RPBE": -0.51}, {"member": "PF3*, 4 in the cell, or 3.6 a nm²", "note": "Its own record lists doubts.", "rev-vdW-DF2": -1.97, "r²SCAN+rVV10": -1.93, "optB88-vdW": -2.03, "RPBE": -0.96}, {"member": "N(CH3)2*, 5 in the cell, or 4.5 a nm²", "note": "Its own record lists doubts. ", "rev-vdW-DF2": 0.14, "r²SCAN+rVV10": 0.13, "optB88-vdW": 0.05, "RPBE": 1.4}, {"member": "Cl*, 6 in the cell, or 5.3 a nm²", "note": "Its own record lists doubts. ", "rev-vdW-DF2": -1.19, "r²SCAN+rVV10": -1.23, "optB88-vdW": -1.25, "RPBE": -0.2}, {"member": "Br*, 7 in the cell, or 6.2 a nm²", "note": "Its own record lists doubts.", "rev-vdW-DF2": -0.97, "r²SCAN+rVV10": -0.96, "optB88-vdW": -1.05, "RPBE": 0.08}, {"member": "I*, 7 in the cell, or 6.2 a nm²", "note": "On the lowest proposed path DFT couldn't converge this step's saddle, so the barrier is only an estimate, which may be too high or too low. Its own record lists doubts.", "rev-vdW-DF2": -0.44, "r²SCAN+rVV10": -0.38, "optB88-vdW": -0.48, "RPBE": 0.78}, {"member": "CO*, 8 in the cell, or 7.1 a nm²", "note": "Its own record lists doubts.", "rev-vdW-DF2": -1.63, "r²SCAN+rVV10": -1.65, "optB88-vdW": -1.78, "RPBE": -0.63}, {"member": "F*, 8 in the cell, or 7.1 a nm²", "note": "Its own record lists doubts. ", "rev-vdW-DF2": -1.34, "r²SCAN+rVV10": -1.48, "optB88-vdW": -1.37, "RPBE": -0.35}, {"member": "NH*, 8 in the cell, or 7.1 a nm²", "note": "Its own record lists doubts. ", "r²SCAN+rVV10": -0.7, "optB88-vdW": -0.81, "RPBE": 0.13}, {"member": "O*, 9 in the cell, or 8.0 a nm²", "note": "Its own record lists doubts.", "rev-vdW-DF2": -1.19, "r²SCAN+rVV10": -1.23, "optB88-vdW": -1.24, "RPBE": -0.2}, {"member": "Cl*, 10 in the cell, or 8.9 a nm²", "note": "Its own record lists doubts. ", "rev-vdW-DF2": 0.28, "r²SCAN+rVV10": 0.26, "optB88-vdW": 0.23, "RPBE": 1.57}, {"member": "F*, 12 in the cell, or 10.7 a nm²", "note": "Its own record lists doubts. ", "rev-vdW-DF2": -1.48, "r²SCAN+rVV10": -1.45, "optB88-vdW": -1.49}, {"member": "O*, 12 in the cell, or 10.7 a nm²", "note": "Its own record lists doubts. ", "optB88-vdW": -1.11, "RPBE": -0.05}, {"member": "CO*, 14 in the cell, or 12.5 a nm²", "note": "Its own record lists doubts.", "rev-vdW-DF2": -0.34, "r²SCAN+rVV10": -0.57, "optB88-vdW": -0.28, "RPBE": 1.51}, {"member": "NH*, 14 in the cell, or 12.5 a nm²", "note": "Its own record lists doubts.", "rev-vdW-DF2": 0.35, "r²SCAN+rVV10": 0.36, "optB88-vdW": 0.33, "RPBE": 1.56}]}]}